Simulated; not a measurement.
{"formula": "Ag2Ga2Se3S", "space_group": "C2", "property": "lattice thermal conductivity", "of": {"temperature_K": 300}, "method": {"name": "the phonons' Boltzmann equation with three-phonon, four-phonon and isotope scattering, and wave-like tunnelling between branches, on forces from r²SCAN", "program": "The DFT code, phono3py 4.13 and FourPhonon 1.3, with our own scripts for the force constants", "known_error": "In our test of r²SCAN near 300 K on 7 crystals with such strongly damped phonons, it was typically a factor of 1.4 from the measured value, and mostly too low."}, "notes": ["Se and S are ordered here on sites with like surroundings, over which a real sample may mix them at random. The conductivity is the ordered model's. Scattering by disorder is left out, so the disordered alloy's may be several times lower, above all where it mixes unlike masses.", "The conductivity is a mean over directions, for the perfect lattice as it is at 0 K, whether or not that survives to this temperature.", "The force constants were fitted to the forces in 178 randomly displaced supercells, with Born charges found by perturbation theory with r²SCAN.", "The strongest bonds set the cubic forces' share, which says little of a loosely held atom.", "The carriers' medians are weighted by the heat that each mode carries, and that of the free path needn't be the product of the other two. These medians follow whichever modes still carry the heat, so more scattering can raise them.", "Branches are counted from the lowest at each wavevector.", "The phonons' mesh has 1,430 wavevectors, and a listed mode's share of the heat is that of all its equivalent wavevectors together. The modes nearest Γ also stand for the longer waves that the mesh misses, so their shares, and those of the lowest frequencies, depend on the mesh. The four-phonon rates are sampled at random, so the lifetime and share of a mode that is scattered mostly that way can be far off.", "Tunnelling between branches is in the conductivity, and is left out of the shares of the heat and of the medians.", "The grains' walls are taken to scatter every phonon. The values by axis within one grain have the bulk crystal's tunnelling.", "An element's sites are numbered in the order in which the structure lists them.", "Wavevectors q are in the reciprocal axes of the conventional cell.", "The remaining notes are on the crystal's structure and ground state.", "r²SCAN puts Cu's and Ag's filled d levels too high, so such a compound's gap is typically 0.6 to 1.1 eV too narrow, and can close."], "caution": "Some of these results are doubtful; see the notes after them.", "structure": {"cell": {"a": 12.29, "b": 6.011, "c": 5.883, "beta": 118.43}, "sites": [["Ag", "4c", 0.1139, 0, 0.8276], ["Ga", "4c", 0.1246, 0.4961, 0.3764], ["Se", "2a", 0, 0.7206, 0], ["Se", "4c", 0.2429, 0.2359, 0.2699], ["S", "2b", 0, 0.3002, 0.5]], "relaxed_in": "r²SCAN", "starting_structure": "a calculated one from the Materials Project"}, "values": {"conductivity_W_per_m_K": 0.58, "conductivity_by_axis_W_per_m_K": {"a": 0.61, "b": 0.63, "c": 0.55}, "principal_conductivities_W_per_m_K": [0.48, 0.63, 0.63], "isotopically_pure_conductivity_W_per_m_K": 0.58, "conductivity_in_100_nm_grains_W_per_m_K": 0.51, "conductivity_by_axis_within_one_100_nm_grain_W_per_m_K": {"a": 0.54, "b": 0.54, "c": 0.49}, "frequency_below_which_heat_is_carried_in_100_nm_grains_cm-1": {"50%": 40, "90%": 150}, "percent_of_heat_by_the_lowest_three_branches_in_100_nm_grains": 47, "lattice_thermal_diffusivity_mm2_per_s": 0.35, "isochoric_heat_capacity_MJ_per_m3_K": 1.64, "heat_carriers": {"median_free_path_nm": 4.7, "median_speed_km_per_s": 1.4, "median_lifetime_ps": 3.7, "percent_of_heat_capacity_that_carries_half_the_heat": 1.4}, "frequency_below_which_heat_is_carried_cm-1": {"50%": 34, "90%": 132}, "percent_of_heat_by_frequency_cm-1": {"0 to 25": 38, "25 to 50": 29, "50 to 75": 11, "75 to 100": 8, "100 to 125": 3, "125 to 150": 2, "150 to 175": 1, "175 to 200": 1, "200 to 225": 2, "over 225": 4}, "percent_of_heat_by_branch": {"1": 15, "2": 30, "3": 9, "4": 8, "5": 9, "6": 4, "7 to 24": 25}, "modes_that_carry_the_most_heat": [{"branch": 2, "at": "q = (0, 1/11, 0)", "equivalent_wavevectors": 2, "frequency_cm-1": 11, "speed_km_per_s": 2.1, "lifetime_ps": 85, "percent_of_heat": 4.6}, {"branch": 2, "at": "q = (1/5, 1/11, −1/13)", "equivalent_wavevectors": 4, "frequency_cm-1": 13, "speed_km_per_s": 1.6, "lifetime_ps": 45, "percent_of_heat": 2.5}, {"branch": 2, "at": "q = (0, 1/11, 1/13)", "equivalent_wavevectors": 4, "frequency_cm-1": 13, "speed_km_per_s": 2.1, "lifetime_ps": 25, "percent_of_heat": 2.3}, {"branch": 2, "at": "q = (1/5, 0, −1/13)", "equivalent_wavevectors": 2, "frequency_cm-1": 14, "speed_km_per_s": 2.3, "lifetime_ps": 29, "percent_of_heat": 1.9}, {"branch": 2, "at": "q = (1/5, 0, 0)", "equivalent_wavevectors": 2, "frequency_cm-1": 13, "speed_km_per_s": 1.9, "lifetime_ps": 36, "percent_of_heat": 1.8}, {"branch": 2, "at": "q = (0, 0, 1/13)", "equivalent_wavevectors": 2, "frequency_cm-1": 11, "speed_km_per_s": 2.1, "lifetime_ps": 31, "percent_of_heat": 1.6}, {"branch": 1, "at": "q = (1/5, 0, −1/13)", "equivalent_wavevectors": 2, "frequency_cm-1": 8, "speed_km_per_s": 1.4, "lifetime_ps": 62, "percent_of_heat": 1.6}, {"branch": 1, "at": "q = (1/5, 1/11, −1/13)", "equivalent_wavevectors": 4, "frequency_cm-1": 12, "speed_km_per_s": 1.7, "lifetime_ps": 19, "percent_of_heat": 1.2}], "heat_capacity_weighted_anharmonic_linewidth_percent_of_frequency": 5.0, "cubic_forces_at_classical_thermal_displacements_percent_of_harmonic": 22, "four_phonon_percent_of_heat_carrying_phonons_scattering": 36, "tunnelling_percent_of_conductivity": 22}, "ground_state": {"method": "r²SCAN", "program": "dft", "energy_above_hull_meV_per_atom": 2, "magnetic_order": "none"}, "notes_on_the_results": {"notes": ["The direction of the lowest principal value lies 17° from the normal to a and b.", "The conductivity would be 62% higher without four-phonon scattering, and 1% lower in the relaxation-time approximation.", "Our own correction for the longest sound waves, which phono3py's mesh samples poorly, gives 9% of the conductivity.", "Tunnelling isn't calculated again for the mean values without four-phonon scattering, with one isotope of each element and in grains, but is held at 0.13 W/(m K).", "By the fitted force constants, the lowest optical mode at Γ is 25 cm⁻¹, with 74% of its kinetic energy on Ag and 19% on Se (14% on Se2); and the lowest mode of the waves that double the cell, at q = (1, 0, 1/2), is 27 cm⁻¹, with 60% of its kinetic energy on Ag, 29% on Se (18% on Se2 and 11% on Se1) and 11% on Ga. Under 40 cm⁻¹ the fit can be off by tens of cm⁻¹, and can hide a weak instability.", "At 300 K its phonons are strongly damped. Heat then also shifts their frequencies, which is left out, and can change the value by a third or more.", "A separate calculation of its harmonic spectrum, by frozen waves, found no imaginary mode at its own wavevectors."]}, "run_times": {"this_property": ["Drawing of randomly displaced supercells: 1 s on 4 vCPUs (Intel Xeon).", "r²SCAN single point, 110 runs: from 10 s (24 atoms, 9 k-points) to 81 s (24 atoms, 12 k-points) on 4 vCPUs, summing to 44 min.", "r²SCAN single point, 72 runs: from 8 s (32 atoms, 12 k-points) to 1.8 min (40 atoms, 3×3×3 k-mesh) on 16 vCPUs, summing to 17 min.", "r²SCAN DFPT permittivity and Born charges with their ground state (8 atoms, 135 k-points, 594-point k-mesh for the density and further k-points of its own for the field's response): 3.6 min on 16 vCPUs (AMD EPYC).", "phono3py and FourPhonon, phonon Boltzmann transport with three-phonon scattering and randomly sampled four-phonon processes, after a fit of force constants to given forces (8 atoms, 1,430 three-phonon q-points): 5.7 min on 16 vCPUs (Intel Xeon).", "Together these used 10 vCPU-hours."]}}